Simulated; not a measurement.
{"formula": "CeNiIn", "space_group": "P-62m", "property": "magnetic moments under pressure", "method": {"name": "r²SCAN, from cells of slightly less and more volume with the shape and atoms relaxed, at 0 K", "program": "dft", "known_error": "In our tests of r²SCAN on three strongly magnetic metals, the net moment's fall with pressure was within 12% of the measured one in two of them, but three times too small in YFe₂, and in 29 crystals whose d ln m/d ln V was 1 or more, another meta-GGA found no magnetic order in half, and typically differed by a factor of two in the rest."}, "notes": ["The remaining notes are on the crystal's structure and ground state.", "r²SCAN leaves the 4f electron of trivalent Ce at the Fermi level, which can make an insulator a metal. A partly filled 4f shell has several states in r²SCAN, and a calculation can end in one that is up to 0.1 eV per atom above the lowest."], "caution": "Some of these results are doubtful; see the notes after them.", "structure": {"cell": {"a": 7.491, "c": 3.922}, "sites": [["Ce", "3f", 0.4171, 0, 0], ["Ni", "1a", 0, 0, 0], ["Ni", "2d", "1/3", "2/3", 0.5], ["In", "3g", 0.7548, 0, 0.5]], "relaxed_in": "r²SCAN", "starting_structure": "a calculated one from the Materials Project"}, "values": {"log_moment_slope_with_log_volume": 2.28, "hydrostatic_bulk_modulus_GPa": 74.9}, "ground_state": {"method": "r²SCAN", "program": "dft", "energy_above_hull_meV_per_atom": 0, "magnetic_order": "antiferromagnetic", "kind_of_order_is_decided_in_this_method": false}, "notes_on_the_results": {"notes": ["With 2% less and more volume (steps of 0.02 in ln V), and the shape and atoms relaxed, in the same magnetic order, the pressure changes by +1.55 and −1.44 GPa, which is a bulk modulus of 74.9 GPa. Each 1% of volume changes a by 0.40% and c by 0.19%.", "The integral of the spin density's size, which is 0.31 μB per atom, changes by −4.90% when squeezed and by +4.20% when stretched, so d ln m/d ln V is 2.28.", "Its elastic constants didn't settle whether the structure is mechanically stable, and these results are for it with its symmetry kept.", "The remaining notes are on the crystal's structure and ground state.", "The magnetic order is undecided, since the lowest states are too close to rank with confidence. Only some starts reach its moments, and DFT often gives such a metal moments that the real one lacks, so this one's may not be real.", "In its magnetic order, a distortion shifts atoms by up to 0.03 Å, which is averaged out in the structure that is given."]}, "run_times": {"this_property": ["r²SCAN relaxation in a fixed cell, with its SCF unconverged, 8 runs (18 atoms, 240 k-points, spin-polarised): 6.2 to 8.4 min each on 16 vCPUs (AMD EPYC), summing to 58 min.", "r²SCAN relaxation in a fixed cell, 8 runs (18 atoms, 240 k-points, spin-polarised): from 24 min to 36 min (both of those: 3 steps) on 32 vCPUs (AMD EPYC), summing to 4.0 h.", "Together these used 142 vCPU-hours."]}}